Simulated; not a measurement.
{"formula": "Y4MgPd5", "space_group": "P4/mmm", "property": "Bader charges", "method": {"name": "r²SCAN, with Bader's analysis of the density", "program": "our DFT code", "known_error": "In our tests on over 100 crystals, our DFT code's and VASP's mean charges of an element differed by 0.01 e in the median, and by about 0.3 e at most, in perchlorates, where our DFT code's match a calculation with all the electrons."}, "notes": ["A Bader charge is not an oxidation state: in a salt it's usually smaller, and in an alloy it also counts how the atoms share the space.", "Our own script averages the atoms' charges, and gives any maximum of the density on a bond between two like atoms of a non-metal or metalloid to those atoms.", "Electrons between the atoms, as in an electride, count as an atom's unless the density has a maximum there."], "structure": {"cell": {"a": 3.46, "c": 16.994}, "sites": [["Y", "2g", 0, 0, 0.1883], ["Y", "2g", 0, 0, 0.3956], ["Mg", "1a", 0, 0, 0], ["Pd", "1d", 0.5, 0.5, 0.5], ["Pd", "2h", 0.5, 0.5, 0.0857], ["Pd", "2h", 0.5, 0.5, 0.2911]], "relaxed_in": "r²SCAN", "starting_structure": "a calculated one from the Alexandria database"}, "values": {"mean_charges_e": {"Y": 1.65, "Mg": 1.55, "Pd": -1.63}, "mean_basin_volumes_Å3": {"Y": 15.3, "Mg": 6.3, "Pd": 27.2}}, "ground_state": {"method": "r²SCAN", "program": "our DFT code", "energy_above_hull_meV_per_atom": 36, "magnetic_order": "none"}, "run_times": {"this_property": ["Our DFT code, r²SCAN single point with Bader charges (10 atoms, 392 k-points): 24 s on 4 vCPUs (AMD EPYC)."]}}